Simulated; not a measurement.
{"formula": "Pd7SnBi2As2", "space_group": "I4/mmm", "property": "orbital make-up of the electronic states", "method": {"name": "r²SCAN, with Löwdin's projections of the states", "program": "our DFT code", "known_error": "In our tests on 61 crystals, our DFT code and VASP agreed within 0.05 eV on a centre and 1 point on a share nine times in ten, but another choice of orbitals often changes a share by 10 to 60% of itself, and typically moves a centre by 0.1 eV, or by 0.3 for an early metal's d and 0.7 for a metal's p."}, "notes": ["Our DFT code projects the states on free atoms' orbitals, made orthogonal by Löwdin's method, and our own script averages over energy, so counts and shares are approximate.", "A shell's centre is the mean energy of the middle 80% of its filled states, over all its element's atoms, and its marks are the means around their 10% and 90% points. Its count includes its share of the bonds, so a formally empty shell has one too.", "Energies are from the Fermi level, and states are counted down to −12 eV, or −17 for Sn 5s, Sn 5p, Bi 6s, Bi 6p, As 4s and As 4p. A shell may have gaps between its marks, so its centre is a mean and needn't be a level. Weight in a distant band can pull a mark far out, and the centre too.", "Densities of states are of both spins, and are converged to about 5%, except beside narrow peaks and in dips. Those at the Fermi level are averaged over about 0.1 eV, so beside a steep edge they take in its tail.", "The rest of the states lies in shells that aren't named, such as most elements' outer s, or in no orbital, as between the atoms. Most metals' empty p shells aren't projected on, so their neighbours' counts and shares take in part of that weight.", "These states are calculated without spin–orbit coupling, which would split Bi 6p and Sn 5p."], "caution": "The crystal's structure or ground state is in some doubt; see the notes after the results.", "structure": {"cell": {"a": 3.962, "c": 30.426}, "sites": [["Pd", "2a", 0, 0, 0], ["Pd", "4e", 0, 0, 0.1956], ["Pd", "8g", 0, 0.5, 0.0679], ["Sn", "2b", 0, 0, 0.5], ["Bi", "4e", 0, 0, 0.2877], ["As", "4e", 0, 0, 0.1157]], "relaxed_in": "r²SCAN", "starting_structure": "a calculated one from the Alexandria database"}, "values": {"filled_shells": {"Pd 4d": {"electrons_per_atom": 9.3, "centre_eV": -3.41, "lower_mark_eV": -5.3, "upper_mark_eV": -1.8}, "Sn 5s": {"electrons_per_atom": 1.4, "centre_eV": -7.93, "lower_mark_eV": -9.8, "upper_mark_eV": -1.3}, "Sn 5p": {"electrons_per_atom": 2.5, "centre_eV": -4.37, "lower_mark_eV": -6.2, "upper_mark_eV": -1.1}, "Bi 6s": {"electrons_per_atom": 1.8, "centre_eV": -10.93, "lower_mark_eV": -12.2, "upper_mark_eV": -5.2}, "Bi 6p": {"electrons_per_atom": 3.0, "centre_eV": -3.06, "lower_mark_eV": -5.4, "upper_mark_eV": -0.7}, "As 4s": {"electrons_per_atom": 1.7, "centre_eV": -11.55, "lower_mark_eV": -12.3, "upper_mark_eV": -5.1}, "As 4p": {"electrons_per_atom": 3.4, "centre_eV": -3.76, "lower_mark_eV": -5.9, "upper_mark_eV": -0.8}}, "states_at_the_fermi_level_per_eV_per_atom": 0.29, "mean_states_per_eV_per_atom_in_ranges_from_the_fermi_level": {"−1.5 to 0 eV": 0.46, "−0.3 to 0 eV": 0.28, "0 to 0.3 eV": 0.38, "0 to 1.5 eV": 0.46}, "shares_at_the_fermi_level_percent": {"Pd 4d": 35, "Bi 6p": 24, "As 4p": 22, "Sn 5p": 7, "Bi 6s": 2, "As 4s": 1, "Sn 5s": 1, "the rest": 8}, "states_at_the_fermi_level_per_eV_per_atom_of_its_element": {"Pd 4d": 0.18, "Sn 5s": 0.027, "Sn 5p": 0.24, "Bi 6s": 0.031, "Bi 6p": 0.43, "As 4s": 0.014, "As 4p": 0.4}}, "ground_state": {"method": "r²SCAN", "program": "our DFT code", "energy_above_hull_meV_per_atom": 34, "magnetic_order": "none"}, "notes_on_the_results": {"notes": ["Within 1.5 eV of the Fermi level the density of states, per eV and atom and averaged over about 0.1 eV, is highest (0.79) at −1.30 eV. Within 1.5 eV of the Fermi level it is lowest (0.24) at −0.30 eV.", "The remaining notes are on the crystal's structure and ground state.", "The crystal's relaxation moved far from the starting structure.", "The crystal's relaxation began in space group C2/m with 12 atoms in the primitive cell, and ended within 0.03 Å of the higher symmetry of space group I4/mmm."]}, "run_times": {"this_property": ["Our DFT code, r²SCAN single point with density of states (12 atoms, 243 k-points, 1,445-point k-mesh for the density of states): 49 s on 16 vCPUs (AMD EPYC)."]}}